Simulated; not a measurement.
{"formula": "Cd3ZnS4", "space_group": "P-43m", "property": "point defect", "of": {"defect": "In on Cd's site"}, "method": {"name": "HSE06 supercell at one k-point, with the atoms held where r²SCAN left them after a search in PBEsol, and corrected for its size", "program": "VASP 6.6.1, with our DFT code for the band gap and the permittivities, and pydefect 0.10.1 for the correction", "known_error": "Twenty donors' levels were 0.13 eV from measured ones on average, but the eight deeper than 0.1 eV were 0.3 off and the worst 1.2."}, "notes": ["Charges from +1 to −1 were calculated, in a supercell of 48 atoms whose images lie 10.0 Å apart. There, at one mean-value k-point, away from Γ, VASP relaxed ten defect structures with PBEsol, and then, with r²SCAN, the best at each charge that the defect held. A relaxation stops, often at its first step in the second functional, once it is predicted to gain under 4 meV more in the first or 8 meV in the second, and that gain is counted. One that runs out of steps may have up to 50 meV left. The size correction (after Kumagai and Oba) uses a static permittivity of 9.1.", "Only the nearest neighbours are listed, so longer bonds may be left out.", "A shallow level's depth isn't the hybrid's own, since the model takes its mass and permittivity from the study in r²SCAN.", "The remaining notes are on the crystal's structure and ground state.", "The gap in r²SCAN is typically 20 to 30% too narrow, by our tests."], "structure": {"cell": {"a": 5.753}, "sites": [["Cd", "3c", 0, 0.5, 0.5], ["Zn", "1a", 0, 0, 0], ["S", "4e", 0.2365, 0.2365, 0.2365]], "relaxed_in": "r²SCAN", "starting_structure": "a calculated one from the Materials Project"}, "values": {"host_band_gap_eV": 2.33, "stable_charges": [1, 0], "transition_levels": [{"charges": "+1/0", "above_valence_band_eV": 2.3, "below_conduction_band_eV": 0.03, "kind": "shallow donor"}]}, "ground_state": {"method": "r²SCAN", "program": "our DFT code", "energy_above_hull_meV_per_atom": 13, "magnetic_order": "none"}, "notes_on_the_results": {"notes": ["VASP then ran HSE06 on two of the defect's structures and on the perfect cell, with the atoms held. Those are the states that were stable in r²SCAN or might become so, and the hybrid hasn't tested any other charge. The valence-band top is the perfect cell's highest level, moved by r²SCAN's step from its k-point to the true top, and the gap of 2.3 eV is HSE06's by our DFT code.", "As the Fermi level rises through the gap, the defect's charge goes from +1 to 0. (+1/0) is shallow: no deeper state of its electron was found, and a hydrogen-like model with a calculated band mass of 0.17 free-electron masses binds it by roughly 0.029 eV. No negative state was found to be stable in the gap.", "Counting from the valence-band top, the study from r²SCAN's energies, in the same gap, has (+1/0) shallow, about 0.029 eV from the conduction-band bottom by a hydrogen-like model.", "At a charge of +1, it has 4 S at 2.47 Å, where Cd had 4 S at 2.54 Å."]}, "run_times": {"this_property": ["Our DFT code, r²SCAN single point (8 atoms, 54 k-points): 11 s on 4 vCPUs (Intel Xeon).", "Our DFT code, HSE06 single point (8 atoms, 54 k-points): 15 s on 16 vCPUs (AMD EPYC).", "Our DFT code, r²SCAN single point with band energies (8 atoms, 5×5×5 k-mesh, bands at 4 k-points): 6 s on 4 vCPUs (AMD EPYC).", "Our DFT code, r²SCAN DFPT Γ-point phonons, permittivity and Born charges with their ground state (8 atoms, 5×5×5 k-mesh, further k-points of its own for the field's response): 21 s on 16 vCPUs (AMD EPYC).", "pydefect, finite-size charge corrections, 15 runs: 2 to 3 s each on 4 vCPUs, summing to 34 s.", "Its runs, timed or not, include those on the perfect crystal, and the semilocal search for the defect's structures."]}}